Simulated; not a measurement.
{"series": "Ions by the loss of OH from BMeₙ(OH), in the gas", "what_changes": "the number of Me ligands, n", "about": "These values are gathered from the members' own records, and the series may have further members that aren't given here. A pair of members is compared in the methods that have both. The methods disagree on it if two put it in opposite orders, each by more than any stated margin, and it's otherwise too close to tell if one is within that margin. Signs are counted likewise. A percentage is null where the mean size is within the margin. Agreement between methods doesn't show that they're right.", "quantities": [{"quantity": "the threshold at 0 K of dissociative attachment, with the electron on what is lost, in eV", "methods_and_checks": ["A threshold is the least energy that an electron has to bring for the parts at rest, with no barrier or resonance calculated, and a negative one means that the step gives out energy. Single points in PySCF, in a triple-zeta basis with diffuse functions (quadruple zeta for CCSD(T)), on ωB97X-D3(BJ) structures, with a shared spin–orbit shift and, unless the value is vertical, zero-point energy. A member may never have been made. Each ion has the lowest form that any start reached. Other isomers weren't searched for, and may lie lower. Thresholds of attachment aren't checked against measurements."], "members": [{"member": "e⁻ + B(OH) → B + OH⁻", "ωB97M-V": 5.14, "PBE0-D3(BJ)": 5.09, "r²SCAN-D4": 5.02, "B2GP-PLYP-D3(BJ)": 4.94, "CCSD(T)": 4.9}, {"member": "e⁻ + BMe(OH) → BMe + OH⁻", "ωB97M-V": 3.37, "PBE0-D3(BJ)": 3.79, "r²SCAN-D4": 3.86, "B2GP-PLYP-D3(BJ)": 3.5, "CCSD(T)": 3.27}, {"member": "e⁻ + BMe2(OH) → BMe2 + OH⁻", "ωB97M-V": 4.72, "PBE0-D3(BJ)": 4.62, "r²SCAN-D4": 4.5, "B2GP-PLYP-D3(BJ)": 4.59, "CCSD(T)": 4.62}], "agreement": {"margin": 0.05, "all methods": {"on_each_member's_sign": {"agree": 3, "disagree": 0}, "on_each_pair's_order": {"agree": 3, "disagree": 0}}, "PBE0-D3(BJ) against ωB97M-V": {"on_each_member's_sign": {"agree": 3, "disagree": 0}, "on_each_pair's_order": {"agree": 3, "disagree": 0}, "mean_difference": 0.09, "mean_absolute_difference_as_percent_of_the_mean_size": 4.3, "mean_absolute_difference_in_changes_between_members_as_percent_of_their_mean_size": 29.4}, "r²SCAN-D4 against ωB97M-V": {"on_each_member's_sign": {"agree": 3, "disagree": 0}, "on_each_pair's_order": {"agree": 3, "disagree": 0}, "mean_difference": 0.05, "mean_absolute_difference_as_percent_of_the_mean_size": 6.3, "mean_absolute_difference_in_changes_between_members_as_percent_of_their_mean_size": 40.1}, "B2GP-PLYP-D3(BJ) against ωB97M-V": {"on_each_member's_sign": {"agree": 3, "disagree": 0}, "on_each_pair's_order": {"agree": 3, "disagree": 0}, "mean_difference": -0.0667, "mean_absolute_difference_as_percent_of_the_mean_size": 3.5, "mean_absolute_difference_in_changes_between_members_as_percent_of_their_mean_size": 18.6}, "CCSD(T) against ωB97M-V": {"on_each_member's_sign": {"agree": 3, "disagree": 0}, "on_each_pair's_order": {"agree": 3, "disagree": 0}, "mean_difference": -0.147, "mean_absolute_difference_as_percent_of_the_mean_size": 3.3, "mean_absolute_difference_in_changes_between_members_as_percent_of_their_mean_size": 7.9}}}, {"quantity": "the threshold at 0 K of dissociative ionisation, in eV", "methods_and_checks": ["A threshold is the least energy that an electron has to bring for the parts at rest, with no barrier or resonance calculated, and a negative one means that the step gives out energy. Single points in PySCF, in a triple-zeta basis with diffuse functions (quadruple zeta for CCSD(T)), on ωB97X-D3(BJ) structures, with a shared spin–orbit shift and, unless the value is vertical, zero-point energy. A member may never have been made. Each ion has the lowest form that any start reached. Other isomers weren't searched for, and may lie lower. The check that follows covers only the members that are marked as within it. On 16 measured thresholds of dissociative ionisation (of halomethanes, three hydrides and three carbonyls), ωB97M-V is off by a mean of 0.25 eV (2.1%), which passes the limit of 3% that was set beforehand, as do its trends."], "members": [{"member": "e⁻ + B(OH) → B⁺ + OH + 2 e⁻", "ωB97M-V": 15.09, "PBE0-D3(BJ)": 15.31, "r²SCAN-D4": 15.4, "B2GP-PLYP-D3(BJ)": 15.14, "CCSD(T)": 14.91}, {"member": "e⁻ + BMe(OH) → BMe⁺ + OH + 2 e⁻", "ωB97M-V": 13.86, "PBE0-D3(BJ)": 13.9, "r²SCAN-D4": 13.83, "B2GP-PLYP-D3(BJ)": 13.85, "CCSD(T)": 13.92}, {"member": "e⁻ + BMe2(OH) → BMe2⁺ + OH + 2 e⁻", "ωB97M-V": 12.29, "PBE0-D3(BJ)": 12.27, "r²SCAN-D4": 12.22, "B2GP-PLYP-D3(BJ)": 12.32, "CCSD(T)": 12.46}], "agreement": {"margin": 0.05, "all methods": {"on_each_member's_sign": {"agree": 3, "disagree": 0}, "on_each_pair's_order": {"agree": 3, "disagree": 0}}, "PBE0-D3(BJ) against ωB97M-V": {"on_each_member's_sign": {"agree": 3, "disagree": 0}, "on_each_pair's_order": {"agree": 3, "disagree": 0}, "mean_difference": 0.08, "mean_absolute_difference_as_percent_of_the_mean_size": 0.7, "mean_absolute_difference_in_changes_between_members_as_percent_of_their_mean_size": 8.6}, "r²SCAN-D4 against ωB97M-V": {"on_each_member's_sign": {"agree": 3, "disagree": 0}, "on_each_pair's_order": {"agree": 3, "disagree": 0}, "mean_difference": 0.07, "mean_absolute_difference_as_percent_of_the_mean_size": 1.0, "mean_absolute_difference_in_changes_between_members_as_percent_of_their_mean_size": 13.6}, "B2GP-PLYP-D3(BJ) against ωB97M-V": {"on_each_member's_sign": {"agree": 3, "disagree": 0}, "on_each_pair's_order": {"agree": 3, "disagree": 0}, "mean_difference": 0.0233, "mean_absolute_difference_as_percent_of_the_mean_size": 0.2, "mean_absolute_difference_in_changes_between_members_as_percent_of_their_mean_size": 2.1}, "CCSD(T) against ωB97M-V": {"on_each_member's_sign": {"agree": 3, "disagree": 0}, "on_each_pair's_order": {"agree": 3, "disagree": 0}, "mean_difference": 0.0167, "mean_absolute_difference_as_percent_of_the_mean_size": 1.0, "mean_absolute_difference_in_changes_between_members_as_percent_of_their_mean_size": 12.5}}}, {"quantity": "the threshold at 0 K of dissociative attachment, with the electron on what remains, in eV", "methods_and_checks": ["A threshold is the least energy that an electron has to bring for the parts at rest, with no barrier or resonance calculated, and a negative one means that the step gives out energy. Single points in PySCF, in a triple-zeta basis with diffuse functions (quadruple zeta for CCSD(T)), on ωB97X-D3(BJ) structures, with a shared spin–orbit shift and, unless the value is vertical, zero-point energy. A member may never have been made. Each ion has the lowest form that any start reached. Other isomers weren't searched for, and may lie lower. Thresholds of attachment aren't checked against measurements."], "members": [{"member": "e⁻ + B(OH) → B⁻ + OH", "ωB97M-V": 6.52, "PBE0-D3(BJ)": 6.2, "r²SCAN-D4": 6.06, "B2GP-PLYP-D3(BJ)": 6.45, "CCSD(T)": 6.43}, {"member": "e⁻ + BMe2(OH) → BMe2⁻ + OH", "ωB97M-V": 6.37, "PBE0-D3(BJ)": 6.31, "r²SCAN-D4": 6.27, "B2GP-PLYP-D3(BJ)": 6.37, "CCSD(T)": 6.23}], "agreement": {"margin": 0.05, "all methods": {"on_each_member's_sign": {"agree": 2, "disagree": 0}, "on_each_pair's_order": {"agree": 0, "disagree": 1}}, "PBE0-D3(BJ) against ωB97M-V": {"on_each_member's_sign": {"agree": 2, "disagree": 0}, "on_each_pair's_order": {"agree": 0, "disagree": 1}, "mean_difference": -0.19, "mean_absolute_difference_as_percent_of_the_mean_size": 2.9, "mean_absolute_difference_in_changes_between_members_as_percent_of_their_mean_size": 173.3}, "r²SCAN-D4 against ωB97M-V": {"on_each_member's_sign": {"agree": 2, "disagree": 0}, "on_each_pair's_order": {"agree": 0, "disagree": 1}, "mean_difference": -0.28, "mean_absolute_difference_as_percent_of_the_mean_size": 4.3, "mean_absolute_difference_in_changes_between_members_as_percent_of_their_mean_size": 240.0}, "B2GP-PLYP-D3(BJ) against ωB97M-V": {"on_each_member's_sign": {"agree": 2, "disagree": 0}, "on_each_pair's_order": {"agree": 1, "disagree": 0}, "mean_difference": -0.035, "mean_absolute_difference_as_percent_of_the_mean_size": 0.5, "mean_absolute_difference_in_changes_between_members_as_percent_of_their_mean_size": 46.7}, "CCSD(T) against ωB97M-V": {"on_each_member's_sign": {"agree": 2, "disagree": 0}, "on_each_pair's_order": {"agree": 1, "disagree": 0}, "mean_difference": -0.115, "mean_absolute_difference_as_percent_of_the_mean_size": 1.8, "mean_absolute_difference_in_changes_between_members_as_percent_of_their_mean_size": 33.3}}}]}